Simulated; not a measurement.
{"formula": "Li4YPu3S8", "space_group": "R-3m", "property": "relaxed structure and formation energy", "method": {"name": "r²SCAN", "program": "dft", "known_error": "On compounds of Pa to Cm in our tests, with or without rVV10, it missed over 50 measured formation enthalpies by 0.07 to 0.08 eV per atom and 147 volumes by 2.2% on average."}, "notes": ["A learned potential took the relaxation's first steps, and DFT finished it. No distortion of lower symmetry was looked for, except any that an order of spins or orbitals brings, so the crystal may be unstable against one.", "The values with spin–orbit coupling rest on a further run, with no atom moved and the spins started along c. All the others leave it out. With Pa to Cm we haven't tested the coupling's effect on the formation energy against measurement, and it can differ much between functionals and between programs.", "The hull is built from a list of measured and predicted phases of these elements, in the same method. Most of those were relaxed by a learned potential and then loosely by DFT, which in a few left the potential's cell as it was.", "In our tests the cohesive energies of 22 transition metals missed by 0.4 eV per atom on average, and a compound carries its elements' errors in proportion.", "In our tests the cohesive energies of Th to Cm missed by up to 1 eV per atom.", "The density takes Pu's mass number as 244.", "A label such as Li1 counts that element's sites, in the structure's order.", "The formation energy is relative to bcc Li, hcp Y (ferromagnetic in r²SCAN, unlike the real metal; the moments lower that metal by about 40 meV per Y atom), distorted δ-Pu (not its usual form, antiferromagnetic in r²SCAN, unlike the real metal) and orthorhombic S₈.", "Our list of phases has no other structure of this formula, so none was compared.", "A partly filled 5f shell has several states in r²SCAN, and a calculation can end in one that is up to 0.1 eV per atom above the lowest, with another gap and another ranking of the magnetic orders.", "The moments on plutonium are the spins alone, without the orbital moment, which opposes the spin and is usually as large or larger. The real moments on plutonium, and their order, may be quite different, or they may vanish. With five 5f electrons plutonium's real moment is about 1 μB at most, and with six it is zero, so a larger spin here doesn't mean a larger real moment.", "Plutonium has no stable isotope, so this crystal is radioactive.", "Whether the band gap is direct is left open, since the calculated cell is nearly 4 copies of a smaller one, whose bands it folds together. r²SCAN puts the filled 5f levels of plutonium too high and the empty ones too low, so the real gap may be much wider than r²SCAN's.", "With spin–orbit coupling a gap in r²SCAN is usually too narrow, so it needn't be nearer the real one than the gap without.", "r²SCAN can choose the wrong magnetic order, or give one to a crystal that really has none."], "values": {"formation_energy_eV_per_atom": -1.964, "energy_above_hull_meV_per_atom": 7, "cohesive_energy_eV_per_atom": 4.7, "band_gap_eV": 0.73, "density_g_per_cm3": 5.4, "volume_Å3_per_atom": 21.24, "magnetic_order": "ferromagnetic", "kind_of_order_is_decided_in_this_method": true, "net_moment_μB_per_formula_unit": 15.0, "formation_energy_with_spin_orbit_eV_per_atom": -1.952, "band_gap_with_spin_orbit_eV": 0.59, "dimensions_of_bonding": 3, "is_polar": false, "nearest_neighbours_Å": {"Li–S": 2.75, "Y–S": 2.75, "Pu–S": 2.78}, "neighbours": {"Li1": "6 S at 2.79 Å [LiS₆ octahedron]", "Li2": "6 S (4 at 2.75 and 2 at 2.76 Å) [LiS₆ octahedron]", "Y": "6 S at 2.75 Å [YS₆ octahedron]", "Pu": "6 S (2 at 2.78 and 4 at 2.79 Å) [PuS₆ octahedron]", "S1": "3 Li at 2.76 Å and 3 Pu at 2.78 Å", "S2": "1 Y at 2.75 Å, 3 Li (2 at 2.75 and 1 at 2.79 Å) and 2 Pu at 2.79 Å"}, "shortest_distances_of_other_pairs_Å": {"Li–Y": 3.85, "Li–Pu": 3.85, "Li–Li": 3.99, "Y–Pu": 3.99, "Pu–Pu": 3.99}, "lowest_mixture_of_other_formulas": [{"formula": "Pu2S3", "space_group": "Pnma", "share_of_atoms": 0.469, "formation_energy_eV_per_atom": -2.167, "structure_is_by_analogy": true}, {"formula": "Li2S", "space_group": "Fm-3m", "share_of_atoms": 0.281, "formation_energy_eV_per_atom": -1.511, "structure_is_from": "the Materials Project"}, {"formula": "LiYS2", "space_group": "R-3m", "share_of_atoms": 0.25, "formation_energy_eV_per_atom": -2.123, "structure_is_from": "the Materials Project"}], "energy_above_that_mixture_meV_per_atom": 7}, "structure": {"cell": {"a": 7.979, "c": 18.493}, "sites": [["Li", "3a", 0, 0, 0], ["Li", "9e", 0.5, 0, 0], ["Y", "3b", 0, 0, 0.5], ["Pu", "9d", 0.5, 0, 0.5], ["S", "6c", 0, 0, 0.2511], ["S", "18h", 0.1644, 0.8356, 0.5837]], "relaxed_in": "r²SCAN", "before_relaxation": {"source": "a calculated one from the Alexandria database", "space_group": "R-3m", "cell": {"a": 7.908, "c": 18.362}, "sites": [["Li", "3a", 0, 0, 0], ["Li", "9e", 0.5, 0, 0], ["Y", "3b", 0, 0, 0.5], ["Pu", "9d", 0.5, 0, 0.5], ["S", "6c", 0, 0, 0.2493], ["S", "18h", 0.166, 0.834, 0.5839]]}}, "notes_on_the_results": {"notes": ["Through its 6 S, Li1 shares edges with 6 Li and 6 Pu, and corners with 6 Y. Through its 6 S, Li2 shares edges with 6 Li, 2 Y and 4 Pu, and corners with 6 Pu. Through its 6 S, Y shares edges with 6 Li and 6 Pu, and corners with 6 Li. Through its 6 S, Pu shares edges with 6 Li, 2 Y and 4 Pu, and corners with 6 Li.", "Spin–orbit coupling changes the gap by at most a third, and on average narrows the direct gaps by under a third of the least one, so the bands are taken not to be inverted by it."]}, "run_times": {"relaxation_and_ground_state": ["The learned potential PET-OMat, first guess at the structure, which DFT may not use (16 atoms): 8 s on 4 vCPUs (AMD EPYC).", "r²SCAN single point, 2 runs (16 atoms, spin-polarised): 53 s (3×3×3 k-mesh) and 58 s (4×4×4 k-mesh, light settings) on 4 vCPUs (Intel Xeon).", "r²SCAN single point, 8 runs (spin-polarised): from 26 s to 9.6 min (both of those: 32 atoms, 32 k-points, light settings) on 16 vCPUs (Intel Xeon), summing to 18 min.", "r²SCAN relaxation, 5 runs (spin-polarised): from 52 s (16 atoms, 5×5×5 k-mesh, 2 steps) to 2.0 min (16 atoms, 4×4×4 k-mesh, 6 steps) on 16 vCPUs (Intel Xeon), summing to 7.0 min.", "r²SCAN single point with band energies, 3 runs (16 atoms, spin-polarised): from 23 s (50 k-points, bands at 16 k-points) to 64 s (128 k-points, bands at 50 k-points) on 16 vCPUs (Intel Xeon), summing to 2.4 min.", "r²SCAN+SOC single point with band energies, 2 runs (16 atoms, 50 k-points): 4.4 min (bands at 16 k-points) and 12 min (with a search for the band edges over many further k-points) on 16 vCPUs (Intel Xeon).", "Together these used 12 vCPU-hours."]}}